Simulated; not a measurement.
{"formula": "C15H18BrNO4S", "space_group": "P2_1", "property": "electric field gradients and quadrupole couplings", "method": {"name": "r²SCAN+rVV10", "program": "dft", "known_error": "In our tests on 74 crystals, 83 quadrupole couplings of various elements lay typically 10% from the measured ones, and within 25% four times in five, though small ones can be far off."}, "notes": ["The gradients are for atoms at rest. Vzz is the tensor's principal value of largest size. A coupling is the size of eQVzz/h, for the isotope's tabulated quadrupole moment Q (Stone, IAEA, INDC(NDS)-0833, 2021). A site's number counts its element's sites in the structure's order.", "Our tests had no ²H, and no ¹⁴N in a molecule. Where water or a CH₃, NH₃ or NH₄ group turns, a measured coupling is an average, and can be far smaller.", "The remaining notes are on the crystal's structure and ground state.", "In a crystal of molecules, the gap in r²SCAN+rVV10 was typically 35 to 45% narrower than by G₀W₀ in our tests."], "caution": "Some of these results are doubtful; see the notes after them.", "structure": {"cell": {"a": 10.271, "b": 6.418, "c": 12.482, "beta": 104.1}, "sites": [["C", "2a", -0.0036, 0.0031, 0.3636], ["C", "2a", 0.0109, 0.6681, 0.7105], ["C", "2a", 0.0795, 0.3321, 0.3203], ["C", "2a", 0.0918, 1, 0.4637], ["C", "2a", 0.1096, 0.6651, 0.8214], ["C", "2a", 0.1748, 0.3327, 0.4205], ["C", "2a", 0.1816, 0.1648, 0.4919], ["C", "2a", 0.2079, 0.4508, 0.9976], ["C", "2a", 0.2897, 0.4167, 0.912], ["C", "2a", 0.2881, 0.19, 0.8741], ["C", "2a", 0.3153, 0.6451, 0.7598], ["C", "2a", 0.3465, 0.9827, 0.2325], ["C", "2a", 0.4351, 0.3487, 0.2571], ["C", "2a", 0.4846, 0.5789, 0.5934], ["C", "2a", 0.4661, 0.1198, 0.2835], ["H", "2a", 0.0742, 0.3758, 0.6589], ["H", "2a", 0.0964, 0.8698, 0.5198], ["H", "2a", 0.1289, 0.8232, 0.8535], ["H", "2a", 0.2037, 0.3114, 0.0463], ["H", "2a", 0.2419, 0.4644, 0.4424], ["H", "2a", 0.2489, 0.58, 0.0523], ["H", "2a", 0.2559, 0.1649, 0.5702], ["H", "2a", 0.2601, 0.0169, 0.7455], ["H", "2a", 0.2631, 0.0193, 0.2694], ["H", "2a", 0.3151, 0.0069, 0.1433], ["H", "2a", 0.3956, 0.4512, 0.9493], ["H", "2a", 0.3366, 0.3852, 0.2704], ["H", "2a", 0.3723, 0.8186, 0.2483], ["H", "2a", 0.399, 0.6775, 0.5567], ["H", "2a", 0.4321, 0.3791, 0.1704], ["H", "2a", 0.4569, 0.4152, 0.579], ["H", "2a", 0.4339, 0.1116, 0.4463], ["H", "2a", 0.4906, 0.9511, 0.6918], ["O", "2a", 0.2549, 0.1676, 0.7659], ["O", "2a", 0.2784, 0.7929, 0.6962], ["O", "2a", 0.3196, 0.0484, 0.94], ["O", "2a", 0.4312, 0.5451, 0.773], ["N", "2a", 0.2384, 0.5647, 0.8234], ["S", "2a", 0.0401, 0.5139, 0.9187], ["Br", "2a", 0.0728, 0.5672, 0.2259]], "relaxed_in": "r²SCAN+rVV10", "starting_structure": "a measured one from the Crystallography Open Database"}, "values": {"sites": {"C1": {"Vzz_1e21_V_per_m2": 3.1, "asymmetry": 0.22}, "C2": {"Vzz_1e21_V_per_m2": 1.89, "asymmetry": 0.64}, "C3": {"Vzz_1e21_V_per_m2": -3.22, "asymmetry": 0.67}, "C4": {"Vzz_1e21_V_per_m2": 3.12, "asymmetry": 0.02}, "C5": {"Vzz_1e21_V_per_m2": 2.85, "asymmetry": 0.96}, "C6": {"Vzz_1e21_V_per_m2": 2.44, "asymmetry": 0.29}, "C7": {"Vzz_1e21_V_per_m2": 3.0, "asymmetry": 0.13}, "C8": {"Vzz_1e21_V_per_m2": 2.43, "asymmetry": 0.62}, "C9": {"Vzz_1e21_V_per_m2": 2.79, "asymmetry": 0.44}, "C10": {"Vzz_1e21_V_per_m2": 3.76, "asymmetry": 0.8}, "C11": {"Vzz_1e21_V_per_m2": 2.09, "asymmetry": 0.87}, "C12": {"Vzz_1e21_V_per_m2": 0.84, "asymmetry": 0.31}, "C13": {"Vzz_1e21_V_per_m2": 0.85, "asymmetry": 0.44}, "C14": {"Vzz_1e21_V_per_m2": 0.72, "asymmetry": 0.39}, "C15": {"Vzz_1e21_V_per_m2": 5.25, "asymmetry": 0.05}, "H1": {"Vzz_1e21_V_per_m2": 2.8, "asymmetry": 0.06, "isotope": "2H", "quadrupole_coupling_size_MHz": 0.193, "highest_NQR_line_MHz": 0.148}, "H2": {"Vzz_1e21_V_per_m2": 2.84, "asymmetry": 0.05, "isotope": "2H", "quadrupole_coupling_size_MHz": 0.196, "highest_NQR_line_MHz": 0.15}, "H3": {"Vzz_1e21_V_per_m2": 2.59, "asymmetry": 0.03, "isotope": "2H", "quadrupole_coupling_size_MHz": 0.179, "highest_NQR_line_MHz": 0.136}, "H4": {"Vzz_1e21_V_per_m2": 2.77, "asymmetry": 0.01, "isotope": "2H", "quadrupole_coupling_size_MHz": 0.191, "highest_NQR_line_MHz": 0.144}, "H5": {"Vzz_1e21_V_per_m2": 2.9, "asymmetry": 0.07, "isotope": "2H", "quadrupole_coupling_size_MHz": 0.201, "highest_NQR_line_MHz": 0.154}, "H6": {"Vzz_1e21_V_per_m2": 2.73, "asymmetry": 0.03, "isotope": "2H", "quadrupole_coupling_size_MHz": 0.189, "highest_NQR_line_MHz": 0.143}, "H7": {"Vzz_1e21_V_per_m2": 2.89, "asymmetry": 0.06, "isotope": "2H", "quadrupole_coupling_size_MHz": 0.199, "highest_NQR_line_MHz": 0.153}, "H8": {"Vzz_1e21_V_per_m2": 2.56, "asymmetry": 0.13, "isotope": "2H", "quadrupole_coupling_size_MHz": 0.177, "highest_NQR_line_MHz": 0.139}, "H9": {"Vzz_1e21_V_per_m2": 2.78, "asymmetry": 0.03, "isotope": "2H", "quadrupole_coupling_size_MHz": 0.192, "highest_NQR_line_MHz": 0.146}, "H10": {"Vzz_1e21_V_per_m2": 2.72, "asymmetry": 0.03, "isotope": "2H", "quadrupole_coupling_size_MHz": 0.188, "highest_NQR_line_MHz": 0.142}, "H11": {"Vzz_1e21_V_per_m2": 2.57, "asymmetry": 0.05, "isotope": "2H", "quadrupole_coupling_size_MHz": 0.178, "highest_NQR_line_MHz": 0.136}, "H12": {"Vzz_1e21_V_per_m2": 2.8, "asymmetry": 0.03, "isotope": "2H", "quadrupole_coupling_size_MHz": 0.193, "highest_NQR_line_MHz": 0.146}, "H13": {"Vzz_1e21_V_per_m2": 2.8, "asymmetry": 0.04, "isotope": "2H", "quadrupole_coupling_size_MHz": 0.194, "highest_NQR_line_MHz": 0.147}, "H14": {"Vzz_1e21_V_per_m2": 2.79, "asymmetry": 0.03, "isotope": "2H", "quadrupole_coupling_size_MHz": 0.193, "highest_NQR_line_MHz": 0.146}, "H15": {"Vzz_1e21_V_per_m2": 2.81, "asymmetry": 0.03, "isotope": "2H", "quadrupole_coupling_size_MHz": 0.194, "highest_NQR_line_MHz": 0.147}, "H16": {"Vzz_1e21_V_per_m2": 2.81, "asymmetry": 0.03, "isotope": "2H", "quadrupole_coupling_size_MHz": 0.194, "highest_NQR_line_MHz": 0.147}, "H17": {"Vzz_1e21_V_per_m2": 2.79, "asymmetry": 0.03, "isotope": "2H", "quadrupole_coupling_size_MHz": 0.193, "highest_NQR_line_MHz": 0.146}, "H18": {"Vzz_1e21_V_per_m2": 2.84, "asymmetry": 0.03, "isotope": "2H", "quadrupole_coupling_size_MHz": 0.196, "highest_NQR_line_MHz": 0.149}, "O1": {"Vzz_1e21_V_per_m2": 12.6, "asymmetry": 0.18, "isotope": "17O", "quadrupole_coupling_size_MHz": 7.79, "highest_NQR_line_MHz": 2.32}, "O2": {"Vzz_1e21_V_per_m2": -13.3, "asymmetry": 0.69, "isotope": "17O", "quadrupole_coupling_size_MHz": 8.22, "highest_NQR_line_MHz": 2.29}, "O3": {"Vzz_1e21_V_per_m2": -14.3, "asymmetry": 0.07, "isotope": "17O", "quadrupole_coupling_size_MHz": 8.84, "highest_NQR_line_MHz": 2.65}, "O4": {"Vzz_1e21_V_per_m2": 16.2, "asymmetry": 0.41, "isotope": "17O", "quadrupole_coupling_size_MHz": 10.0, "highest_NQR_line_MHz": 2.91}, "N": {"Vzz_1e21_V_per_m2": -10.8, "asymmetry": 0.08, "isotope": "14N", "quadrupole_coupling_size_MHz": 5.31, "highest_NQR_line_MHz": 4.09}, "S": {"Vzz_1e21_V_per_m2": -27.8, "asymmetry": 0.6, "isotope": "33S", "quadrupole_coupling_size_MHz": 46.7, "highest_NQR_line_MHz": 24.7}, "Br": {"Vzz_1e21_V_per_m2": 74.6, "asymmetry": 0.08, "Vzz_axis": "towards a neighbouring C", "isotope": "79Br", "quadrupole_coupling_size_MHz": 557, "highest_NQR_line_MHz": 279}}}, "ground_state": {"method": "r²SCAN+rVV10", "program": "dft", "energy_above_hull_meV_per_atom": 194, "magnetic_order": "none"}, "notes_on_the_results": {"notes": ["Among the atoms of Br, Vzz lies along 2 different directions.", "By Löwdin's projections, Br's p orbital along the axis of Vzz holds 1.20 electrons, and the two across it 1.93 each on average. These counts move charge from anions to cations, so they compare only between sites with like neighbours, and to about 0.03 electron. In our tests such counts followed large changes of a gradient, but not always those of about 10%.", "Where the asymmetry is near 1, Vzz's sign and axis say little.", "The remaining notes are on the crystal's structure and ground state.", "Its volume ends 7% smaller than in the measured structure from which it began. The calculation leaves out thermal and zero-point expansion."]}, "run_times": {"this_property": ["r²SCAN+rVV10 single point with electric field gradients (80 atoms, 48 k-points): 29 s on 16 vCPUs (AMD EPYC).", "r²SCAN+rVV10 single point (80 atoms, 48 k-points): 40 s on 16 vCPUs (AMD EPYC).", "Together these used 18 vCPU-minutes."]}}